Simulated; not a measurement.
{"formula": "Ca2Ag2Zn", "space_group": "P4/mbm", "property": "plasma frequency and Fermi velocity", "method": {"name": "r²SCAN", "program": "The DFT code and BoltzTraP2 26.3.1", "known_error": "In our tests on 28 metals, its plasma frequencies missed the measured ones by 13% in the median and were mostly too high, most of all in the magnets Fe and FeSn, at 1.7 and 2.6 times the measured."}, "notes": ["BoltzTraP2 interpolated the bands from 576 irreducible k-points. The sums over the Fermi surface are at 300 K, without spin–orbit coupling. The plasma frequency is Drude's, unscreened. All electrons are taken to have one mean free path λ, which isn't calculated. Correlations that make electrons heavier are left out."], "structure": {"cell": {"a": 7.482, "c": 4.298}, "sites": [["Ca", "4g", 0.175, 0.675, 0], ["Ag", "4h", 0.3687, 0.8687, 0.5], ["Zn", "2b", 0, 0, 0.5]], "relaxed_in": "r²SCAN", "starting_structure": "a calculated one from the Alexandria database"}, "values": {"plasma_frequency_eV": 5.32, "rms_fermi_velocity_1e5_m_per_s": 7.11, "resistivity_times_mean_free_path_1e-16_ohm_m2": 13.9, "lowest_plasma_frequency_eV": 5.27, "highest_plasma_frequency_eV": 5.34, "resistivity_times_mean_free_path_along_best_axis_1e-16_ohm_m2": 13.9, "resistivity_times_mean_free_path_along_worst_axis_1e-16_ohm_m2": 14.1}, "ground_state": {"method": "r²SCAN", "program": "dft", "energy_above_hull_meV_per_atom": 87, "magnetic_order": "none"}, "notes_on_the_results": {"notes": ["The plasma frequency is 5.34 eV in the ab plane and 5.27 along c, with a root mean square of 5.32. On their own k-mesh, these sums have 0.51 states per eV and atom at the Fermi level.", "The resistivity times λ is 13.9 × 10⁻¹⁶ Ω m² in the ab plane and 14.1 along c, with a harmonic mean of 13.9."]}, "run_times": {"this_property": ["r²SCAN single point with band energies (10 atoms, 180 k-points, bands at 42 k-points): 30 s on 4 vCPUs (Intel Xeon).", "r²SCAN single point with band energies, 6 runs (10 atoms, 180 k-points): from 11 s (bands at 100 k-points) to 29 s (bands at 320 k-points) on 16 vCPUs, summing to 1.7 min.", "BoltzTraP2, band interpolation and Boltzmann transport, 4 runs (10 atoms, 10 bands): from 9 s (100 irreducible k-points) to 18 s (576 irreducible k-points) on 4 vCPUs, summing to 50 s.", "Together these used 32 vCPU-minutes."]}}